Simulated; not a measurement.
{"material": "amorphous Ge₀.₅Ta₀.₅O₁.₉₃N₀.₂₁ on GaN", "family": "amorphous insulators on GaN and silicon carbide", "design": {"channel": "GaN", "host": "Ta", "guest": "Ge", "share": 0.5, "nitrogen": 0.1}, "what": "one periodic stack of amorphous Ge₀.₅Ta₀.₅O₁.₉₃N₀.₂₁ and GaN(0001), with two interfaces", "formula": "Ga120Ta18Ge18H18N128O78", "method": "Quenched from the melt with the learned potential PET-MAD, and partly relaxed in r²SCAN with the channel's inner planes held. The barriers use this stack's line-up, HSE06 edges for the channel, and dielectric-dependent PBE0 edges for the vibrating glass. The channel is two mirrored halves, whose backs are capped with hydrogen and face each other across a gap.", "check_against_measurements": {"summary": "Barriers for holes were compared with 18 photoemission values from three groups, mostly of simple oxides on GaN. A change of insulator within one group's values was 0.63 eV off, against 1.03 eV for predicting no change, but among the metal oxides alone it was hardly better than predicting no change. Barriers for electrons failed the same check (1.6 eV off, no better than no change), and oxynitrides, the interface's own dipole and the other properties are unchecked.", "properties": {"barrier for holes": {"bar": "missed, with an error in a change of 0.63 eV, where 0.5 was allowed and predicting no change gives 1.03", "least_change_taken_as_resolved": "0.65 eV"}}, "failed": {"barrier for electrons": "an error in a change of 1.63 eV, against a bar of 0.50 and 1.60 for predicting no change"}}, "known_limit": "Against 12 measured cases on GaN and SiC, ten of this method's conduction edges were within about 0.8 eV, as often high as low. MgO's was about 3 eV too low, and that of an oxide of Al and Ti 1.5 eV too high. So a change in the barrier for electrons between insulators was no better than predicting none.", "caveats": ["By our own rule, a cell is partly crystallised if its cations' strongest Bragg peak is over half a perfect crystal's. Glassy ones have 0.15 to 0.4 of it, and some lie between.", "The hybrid's gaps of these glasses can miss those of real films by about 2 eV either way. Silica's is 9.9 eV against a measured 8.9 (Afanas'ev and Stesmans, 2000), and MgO's barriers on GaN are 2.3 eV for holes and 0.1 for electrons, against a measured 1.2 and 2.8 (Supardan and colleagues, 2019)."], "against_photoemission": "This very pair wasn't compared. In the check's Ta₂O₅ on GaN, the insulator's conduction edge over the channel's valence edge is 0.78 eV above one group's measured value, and the barrier for holes is 0.44 eV above one group's measured value. Nitrogen moves the valence edge, and this design may miss by another amount.", "quench_ps": 14.1, "partly_crystallised": false, "strongest_bragg_peak_of_the_cations": 0.259, "barriers_ev": {"electrons": 1.601, "holes": 0.602}, "r2scan_gap_at_one_k_point_ev": 1.794, "largest_force_left_ev_angstrom": 0.07, "structure_from_learned_potential": {"lattice_angstrom": [[9.567, 5.524, 0.0], [-9.567, 5.524, 0.0], [0.0, 0.0, 48.519]], "sites_fractional": [["Ga", 0.0075, 0.5043, 0.5763], ["Ga", 0.1789, 0.8411, 0.5789], ["Ga", 0.0124, 0.0035, 0.5794], ["Ga", 0.1684, 0.3357, 0.5775], ["Ga", 0.3384, 0.6695, 0.5772], ["Ga", 0.3409, 0.1738, 0.578], ["Ga", 0.4998, 0.5053, 0.5799], ["Ga", 0.6712, 0.8408, 0.5727], ["Ga", 0.5098, 0.0121, 0.5774], ["Ga", 0.6761, 0.3421, 0.5791], ["Ga", 0.8392, 0.669, 0.5788], ["Ga", 0.838, 0.1742, 0.5805], ["N", 0.1737, 0.6738, 0.5646], ["N", 0.3397, 0.0073, 0.5646], ["N", 0.1713, 0.1693, 0.5645], ["N", 0.3366, 0.5031, 0.5643], ["N", 0.5064, 0.8418, 0.5636], ["N", 0.5098, 0.3445, 0.5658], ["N", 0.6699, 0.6709, 0.5667], ["N", 0.843, 0.006, 0.567], ["N", 0.6748, 0.1757, 0.5645], ["N", 0.8395, 0.5053, 0.5643], ["N", 0.0067, 0.8342, 0.5658], ["N", 0.0026, 0.3346, 0.5648], ["Ga", 0.1675, 0.6681, 0.5246], ["Ga", 0.3338, 0.0009, 0.5247], ["Ga", 0.1675, 0.1669, 0.5248], ["Ga", 0.3337, 0.5, 0.5246], ["Ga", 0.4994, 0.8345, 0.5238], ["Ga", 0.5017, 0.3348, 0.5253], ["Ga", 0.6666, 0.6652, 0.5248], ["Ga", 0.8367, 0.003, 0.525], ["Ga", 0.6679, 0.1682, 0.5249], ["Ga", 0.8335, 0.4999, 0.5247], ["Ga", 0.0013, 0.8333, 0.5253], ["Ga", 0.0001, 0.333, 0.5248], ["N", 0.0, 0.5, 0.5116], ["N", 0.1667, 0.8333, 0.5116], ["N", 0.0, 0.0, 0.5116], ["N", 0.1667, 0.3333, 0.5116], ["N", 0.3333, 0.6667, 0.5116], ["N", 0.3333, 0.1667, 0.5116], ["N", 0.5, 0.5, 0.5116], ["N", 0.6667, 0.8333, 0.5116], ["N", 0.5, 0.0, 0.5116], ["N", 0.6667, 0.3333, 0.5116], ["N", 0.8333, 0.6667, 0.5116], ["N", 0.8333, 0.1667, 0.5116], ["Ga", 0.0, 0.5, 0.4712], ["Ga", 0.1667, 0.8333, 0.4712], ["Ga", 0.0, 0.0, 0.4712], ["Ga", 0.1667, 0.3333, 0.4712], ["Ga", 0.3333, 0.6667, 0.4712], ["Ga", 0.3333, 0.1667, 0.4712], ["Ga", 0.5, 0.5, 0.4712], ["Ga", 0.6667, 0.8333, 0.4712], ["Ga", 0.5, 0.0, 0.4712], ["Ga", 0.6667, 0.3333, 0.4712], ["Ga", 0.8333, 0.6667, 0.4712], ["Ga", 0.8333, 0.1667, 0.4712], ["N", 0.1667, 0.6667, 0.458], ["N", 0.3333, 1.0, 0.458], ["N", 0.1667, 0.1667, 0.458], ["N", 0.3333, 0.5, 0.458], ["N", 0.5, 0.8333, 0.458], ["N", 0.5, 0.3333, 0.458], ["N", 0.6667, 0.6667, 0.458], ["N", 0.8333, 1.0, 0.458], ["N", 0.6667, 0.1667, 0.458], ["N", 0.8333, 0.5, 0.458], ["N", 0.0, 0.8333, 0.458], ["N", 1.0, 0.3333, 0.458], ["Ga", 0.1667, 0.6667, 0.4177], ["Ga", 0.3333, 1.0, 0.4177], ["Ga", 0.1667, 0.1667, 0.4177], ["Ga", 0.3333, 0.5, 0.4177], ["Ga", 0.5, 0.8333, 0.4177], ["Ga", 0.5, 0.3333, 0.4177], ["Ga", 0.6667, 0.6667, 0.4177], ["Ga", 0.8333, 1.0, 0.4177], ["Ga", 0.6667, 0.1667, 0.4177], ["Ga", 0.8333, 0.5, 0.4177], ["Ga", 0.0, 0.8333, 0.4177], ["Ga", 1.0, 0.3333, 0.4177], ["N", 0.0, 0.5, 0.4045], ["N", 0.1667, 0.8333, 0.4045], ["N", 0.0, 0.0, 0.4045], ["N", 0.1667, 0.3333, 0.4045], ["N", 0.3333, 0.6667, 0.4045], ["N", 0.3333, 0.1667, 0.4045], ["N", 0.5, 0.5, 0.4045], ["N", 0.6667, 0.8333, 0.4045], ["N", 0.5, 0.0, 0.4045], ["N", 0.6667, 0.3333, 0.4045], ["N", 0.8333, 0.6667, 0.4045], ["N", 0.8333, 0.1667, 0.4045], ["Ga", 0.0, 0.5, 0.3642], ["Ga", 0.1667, 0.8333, 0.3642], ["Ga", 0.0, 0.0, 0.3642], ["Ga", 0.1667, 0.3333, 0.3642], ["Ga", 0.3333, 0.6667, 0.3642], ["Ga", 0.3333, 0.1667, 0.3642], ["Ga", 0.5, 0.5, 0.3642], ["Ga", 0.6667, 0.8333, 0.3642], ["Ga", 0.5, 0.0, 0.3642], ["Ga", 0.6667, 0.3333, 0.3642], ["Ga", 0.8333, 0.6667, 0.3642], ["Ga", 0.8333, 0.1667, 0.3642], ["N", 0.1667, 0.6667, 0.351], ["N", 0.3333, 1.0, 0.351], ["N", 0.1667, 0.1667, 0.351], ["N", 0.3333, 0.5, 0.351], ["N", 0.5, 0.8333, 0.351], ["N", 0.5, 0.3333, 0.351], ["N", 0.6667, 0.6667, 0.351], ["N", 0.8333, 1.0, 0.351], ["N", 0.6667, 0.1667, 0.351], ["N", 0.8333, 0.5, 0.351], ["N", 0.0, 0.8333, 0.351], ["N", 1.0, 0.3333, 0.351], ["H", 0.3333, 1.0, 0.33], ["H", 0.1667, 0.1667, 0.33], ["H", 0.3333, 0.5, 0.33], ["H", 0.5, 0.8333, 0.33], ["H", 0.6667, 0.6667, 0.33], ["H", 0.6667, 0.1667, 0.33], ["H", 0.8333, 0.5, 0.33], ["H", 0.0, 0.8333, 0.33], ["H", 1.0, 0.3333, 0.33], ["Ga", 0.0011, 0.5084, 0.0018], ["Ga", 0.1727, 0.8418, 0.998], ["Ga", 0.9982, 0.0061, 0.999], ["Ga", 0.1719, 0.3373, 0.0025], ["Ga", 0.3263, 0.6653, 0.9992], ["Ga", 0.3339, 0.1705, 0.0007], ["Ga", 0.5005, 0.5008, 0.0027], ["Ga", 0.6601, 0.8271, 0.9998], ["Ga", 0.5026, 1.0, 0.0025], ["Ga", 0.6713, 0.3326, 0.0011], ["Ga", 0.8307, 0.6652, 0.0012], ["Ga", 0.8276, 0.165, 0.9986], ["N", 0.1673, 0.6757, 0.0139], ["N", 0.3363, 0.0058, 0.0132], ["N", 0.167, 0.1671, 0.0141], ["N", 0.3353, 0.5045, 0.0141], ["N", 0.4946, 0.8278, 0.0133], ["N", 0.5023, 0.3332, 0.0131], ["N", 0.6668, 0.6661, 0.0146], ["N", 0.8275, 0.9979, 0.0123], ["N", 0.6689, 0.1675, 0.0147], ["N", 0.8321, 0.502, 0.0148], ["N", 0.0004, 0.8372, 0.0105], ["N", 0.9996, 0.3353, 0.0116], ["Ga", 0.1675, 0.6687, 0.0536], ["Ga", 0.3334, 0.0004, 0.0536], ["Ga", 0.1667, 0.1661, 0.054], ["Ga", 0.3337, 0.5015, 0.0541], ["Ga", 0.4991, 0.8317, 0.0534], ["Ga", 0.5005, 0.3328, 0.0537], ["Ga", 0.6672, 0.6672, 0.0542], ["Ga", 0.8322, 0.9997, 0.0529], ["Ga", 0.6676, 0.167, 0.0542], ["Ga", 0.833, 0.5003, 0.0543], ["Ga", 0.0008, 0.8341, 0.0525], ["Ga", 0.9991, 0.3331, 0.0531], ["N", 0.0, 0.5, 0.0667], ["N", 0.1667, 0.8333, 0.0667], ["N", 0.0, 0.0, 0.0667], ["N", 0.1667, 0.3333, 0.0667], ["N", 0.3333, 0.6667, 0.0667], ["N", 0.3333, 0.1667, 0.0667], ["N", 0.5, 0.5, 0.0667], ["N", 0.6667, 0.8333, 0.0667], ["N", 0.5, 0.0, 0.0667], ["N", 0.6667, 0.3333, 0.0667], ["N", 0.8333, 0.6667, 0.0667], ["N", 0.8333, 0.1667, 0.0667], ["Ga", 0.0, 0.5, 0.1071], ["Ga", 0.1667, 0.8333, 0.1071], ["Ga", 0.0, 0.0, 0.1071], ["Ga", 0.1667, 0.3333, 0.1071], ["Ga", 0.3333, 0.6667, 0.1071], ["Ga", 0.3333, 0.1667, 0.1071], ["Ga", 0.5, 0.5, 0.1071], ["Ga", 0.6667, 0.8333, 0.1071], ["Ga", 0.5, 0.0, 0.1071], ["Ga", 0.6667, 0.3333, 0.1071], ["Ga", 0.8333, 0.6667, 0.1071], ["Ga", 0.8333, 0.1667, 0.1071], ["N", 0.1667, 0.6667, 0.1203], ["N", 0.3333, 1.0, 0.1203], ["N", 0.1667, 0.1667, 0.1203], ["N", 0.3333, 0.5, 0.1203], ["N", 0.5, 0.8333, 0.1203], ["N", 0.5, 0.3333, 0.1203], ["N", 0.6667, 0.6667, 0.1203], ["N", 0.8333, 1.0, 0.1203], ["N", 0.6667, 0.1667, 0.1203], ["N", 0.8333, 0.5, 0.1203], ["N", 0.0, 0.8333, 0.1203], ["N", 1.0, 0.3333, 0.1203], ["Ga", 0.1667, 0.6667, 0.1606], ["Ga", 0.3333, 1.0, 0.1606], ["Ga", 0.1667, 0.1667, 0.1606], ["Ga", 0.3333, 0.5, 0.1606], ["Ga", 0.5, 0.8333, 0.1606], ["Ga", 0.5, 0.3333, 0.1606], ["Ga", 0.6667, 0.6667, 0.1606], ["Ga", 0.8333, 1.0, 0.1606], ["Ga", 0.6667, 0.1667, 0.1606], ["Ga", 0.8333, 0.5, 0.1606], ["Ga", 0.0, 0.8333, 0.1606], ["Ga", 1.0, 0.3333, 0.1606], ["N", 0.0, 0.5, 0.1738], ["N", 0.1667, 0.8333, 0.1738], ["N", 0.0, 0.0, 0.1738], ["N", 0.1667, 0.3333, 0.1738], ["N", 0.3333, 0.6667, 0.1738], ["N", 0.3333, 0.1667, 0.1738], ["N", 0.5, 0.5, 0.1738], ["N", 0.6667, 0.8333, 0.1738], ["N", 0.5, 0.0, 0.1738], ["N", 0.6667, 0.3333, 0.1738], ["N", 0.8333, 0.6667, 0.1738], ["N", 0.8333, 0.1667, 0.1738], ["Ga", 0.0, 0.5, 0.2141], ["Ga", 0.1667, 0.8333, 0.2141], ["Ga", 0.0, 0.0, 0.2141], ["Ga", 0.1667, 0.3333, 0.2141], ["Ga", 0.3333, 0.6667, 0.2141], ["Ga", 0.3333, 0.1667, 0.2141], ["Ga", 0.5, 0.5, 0.2141], ["Ga", 0.6667, 0.8333, 0.2141], ["Ga", 0.5, 0.0, 0.2141], ["Ga", 0.6667, 0.3333, 0.2141], ["Ga", 0.8333, 0.6667, 0.2141], ["Ga", 0.8333, 0.1667, 0.2141], ["N", 0.1667, 0.6667, 0.2273], ["N", 0.3333, 1.0, 0.2273], ["N", 0.1667, 0.1667, 0.2273], ["N", 0.3333, 0.5, 0.2273], ["N", 0.5, 0.8333, 0.2273], ["N", 0.5, 0.3333, 0.2273], ["N", 0.6667, 0.6667, 0.2273], ["N", 0.8333, 1.0, 0.2273], ["N", 0.6667, 0.1667, 0.2273], ["N", 0.8333, 0.5, 0.2273], ["N", 0.0, 0.8333, 0.2273], ["N", 1.0, 0.3333, 0.2273], ["H", 0.3333, 1.0, 0.2483], ["H", 0.1667, 0.1667, 0.2483], ["H", 0.3333, 0.5, 0.2483], ["H", 0.5, 0.8333, 0.2483], ["H", 0.6667, 0.6667, 0.2483], ["H", 0.6667, 0.1667, 0.2483], ["H", 0.8333, 0.5, 0.2483], ["H", 0.0, 0.8333, 0.2483], ["H", 1.0, 0.3333, 0.2483], ["O", 0.0736, 0.4013, 0.9282], ["O", 0.2171, 0.8892, 0.9608], ["O", 0.6277, 0.4189, 0.6894], ["Ta", 0.626, 0.0391, 0.7484], ["Ge", 0.8892, 0.2333, 0.8815], ["Ta", 0.1085, 0.0875, 0.8888], ["O", 0.0496, 0.9834, 0.6156], ["N", 0.7777, 0.791, 0.7772], ["Ta", 0.3906, 0.6244, 0.8406], ["O", 0.4252, 0.806, 0.6613], ["O", 0.1435, 0.8467, 0.7583], ["O", 0.6206, 0.5109, 0.8734], ["Ge", 0.9651, 0.8096, 0.7686], ["Ge", 0.6909, 0.7854, 0.8077], ["N", 0.4687, 0.1148, 0.9229], ["O", 0.8049, 0.0235, 0.7306], ["O", 0.7101, 0.3449, 0.6171], ["Ta", 0.0948, 0.9071, 0.6454], ["O", 0.3516, 0.4554, 0.859], ["O", 0.9433, 0.5483, 0.9182], ["O", 0.6056, 0.3774, 0.779], ["O", 0.9135, 0.3993, 0.8707], ["O", 0.6895, 0.4417, 0.9204], ["N", 0.6841, 0.7309, 0.7003], ["Ge", 0.2952, 0.0323, 0.9388], ["O", 0.0428, 0.9243, 0.7985], ["O", 0.9908, 0.5625, 0.9661], ["Ge", 0.6371, 0.6402, 0.9463], ["Ge", 0.6724, 0.1751, 0.6306], ["Ge", 0.3183, 0.3272, 0.628], ["O", 0.4626, 0.5038, 0.6191], ["O", 0.1729, 0.3269, 0.6148], ["O", 0.8939, 0.2831, 0.7025], ["O", 0.4279, 0.4641, 0.9163], ["O", 0.1972, 0.3396, 0.9645], ["O", 0.8335, 0.165, 0.9594], ["Ta", 0.7715, 0.733, 0.8768], ["Ta", 0.4742, 0.6737, 0.6454], ["Ge", 0.56, 0.5248, 0.7012], ["N", 0.3699, 0.7001, 0.6144], ["O", 0.6271, 0.1349, 0.7174], ["O", 0.0078, 0.0629, 0.9629], ["Ta", 0.0109, 0.2074, 0.9417], ["O", 0.7723, 0.1142, 0.857], ["Ge", 0.4413, 0.4076, 0.882], ["O", 0.7473, 0.146, 0.7758], ["O", 0.2035, 0.5065, 0.8264], ["O", 0.7565, 0.7665, 0.8394], ["O", 0.7802, 0.6215, 0.9627], ["O", 0.0161, 0.5094, 0.614], ["N", 0.5195, 0.023, 0.6162], ["O", 0.5104, 0.6606, 0.8107], ["O", 0.3592, 0.2063, 0.6151], ["Ta", 0.1844, 0.0886, 0.8144], ["O", 0.0581, 0.2539, 0.8656], ["O", 0.2924, 0.1351, 0.777], ["O", 0.0817, 0.1718, 0.7056], ["Ta", 0.2591, 0.2029, 0.6963], ["O", 0.6323, 0.7747, 0.9635], ["O", 0.6184, 0.1834, 0.8174], ["O", 0.5453, 0.0108, 0.9663], ["O", 0.3934, 0.3713, 0.7134], ["O", 0.9284, 0.9099, 0.8853], ["Ta", 0.7794, 0.4461, 0.8863], ["O", 0.9391, 0.1264, 0.9061], ["Ge", 0.7311, 0.5041, 0.755], ["Ta", 0.6327, 0.0998, 0.9338], ["Ta", 0.7548, 0.1304, 0.8179], ["Ge", 0.7728, 0.8479, 0.6717], ["O", 0.4937, 0.4836, 0.9637], ["O", 0.6996, 0.7052, 0.9141], ["O", 0.6378, 0.5795, 0.739], ["O", 0.8639, 0.4494, 0.6694], ["O", 0.9313, 0.8584, 0.6652], ["O", 0.1288, 0.0442, 0.8512], ["Ta", 0.4233, 0.829, 0.885], ["Ta", 0.7347, 0.815, 0.7383], ["O", 0.5837, 0.9476, 0.911], ["O", 0.1821, 0.2294, 0.9205], ["O", 0.2281, 0.8717, 0.6182], ["O", 0.3399, 0.7588, 0.8483], ["O", 0.82, 0.0246, 0.6748], ["O", 0.873, 0.6401, 0.8739], ["Ge", 0.3332, 0.3436, 0.9429], ["O", 0.6673, 0.792, 0.6411], ["O", 0.7695, 0.4093, 0.7321], ["O", 0.7186, 0.3291, 0.9646], ["O", 0.8306, 0.6399, 0.6162], ["O", 0.6851, 0.9408, 0.8128], ["O", 0.4562, 0.5594, 0.6748], ["O", 0.9389, 0.2782, 0.8155], ["O", 0.2584, 0.625, 0.9637], ["Ge", 0.8209, 0.4911, 0.9468], ["O", 0.2935, 0.3013, 0.6629], ["O", 0.6489, 0.1879, 0.6655], ["O", 0.0497, 0.7151, 0.6532], ["O", 0.5787, 0.847, 0.7495], ["O", 0.8168, 0.1666, 0.6178], ["Ge", 0.0977, 0.3313, 0.8321], ["O", 0.3786, 0.1608, 0.8239], ["Ta", 0.1368, 0.5906, 0.9338], ["Ge", 0.2859, 0.0085, 0.7519], ["Ge", 0.9051, 0.1346, 0.7027], ["O", 0.4162, 0.9899, 0.872], ["O", 0.5195, 0.7259, 0.8723], ["Ge", 0.3828, 0.8593, 0.6292], ["O", 0.2946, 0.0856, 0.7206], ["O", 0.3308, 0.1888, 0.9603], ["O", 0.1588, 0.2405, 0.8117], ["O", 0.7813, 0.2417, 0.91], ["O", 0.2182, 0.0413, 0.6692], ["O", 0.8879, 0.623, 0.7712], ["O", 0.9293, 0.865, 0.7363], ["Ge", 0.458, 0.1519, 0.8853], ["Ta", 0.4944, 0.1957, 0.792], ["N", 0.3411, 0.2194, 0.8826], ["Ta", 0.91, 0.551, 0.6367], ["Ta", 0.7341, 0.3189, 0.6958], ["O", 0.1679, 0.9906, 0.9127], ["N", 0.2696, 0.7155, 0.9075], ["O", 0.6232, 0.2777, 0.8728], ["N", 0.4595, 0.0448, 0.7655]]}, "structure_after_r2scan": {"lattice_angstrom": [[9.567, 5.524, 0.0], [-9.567, 5.524, 0.0], [0.0, 0.0, 48.519]], "sites_fractional": [["Ga", 0.0023, 0.4982, 0.5767], ["Ga", 0.172, 0.835, 0.5787], ["Ga", 0.0065, 0.9973, 0.5798], ["Ga", 0.1631, 0.3292, 0.5775], ["Ga", 0.3323, 0.6625, 0.5769], ["Ga", 0.3358, 0.1672, 0.5779], ["Ga", 0.4931, 0.4978, 0.5804], ["Ga", 0.6668, 0.8352, 0.5735], ["Ga", 0.5026, 0.0035, 0.5772], ["Ga", 0.6706, 0.3351, 0.579], ["Ga", 0.8351, 0.6629, 0.5788], ["Ga", 0.832, 0.1676, 0.5806], ["N", 0.1675, 0.6678, 0.5645], ["N", 0.3341, 0.0009, 0.5644], ["N", 0.1663, 0.1629, 0.5645], ["N", 0.3316, 0.4965, 0.5642], ["N", 0.5017, 0.8348, 0.5637], ["N", 0.5049, 0.3388, 0.5658], ["N", 0.6649, 0.6647, 0.5672], ["N", 0.8383, 0.0007, 0.5668], ["N", 0.6687, 0.1687, 0.5645], ["N", 0.8346, 0.499, 0.5644], ["N", 0.0014, 0.8289, 0.5655], ["N", 0.9975, 0.3289, 0.5649], ["Ga", 0.1665, 0.6673, 0.5247], ["Ga", 0.3331, 0.0002, 0.5247], ["Ga", 0.1667, 0.1661, 0.5249], ["Ga", 0.3331, 0.4991, 0.5246], ["Ga", 0.4993, 0.8339, 0.5239], ["Ga", 0.5012, 0.3343, 0.5255], ["Ga", 0.666, 0.6646, 0.5251], ["Ga", 0.836, 0.0023, 0.5252], ["Ga", 0.6673, 0.1675, 0.5249], ["Ga", 0.8331, 0.4993, 0.5248], ["Ga", 0.0007, 0.8328, 0.5253], ["Ga", 0.9995, 0.3324, 0.525], ["N", 0.0, 0.5, 0.5116], ["N", 0.1667, 0.8333, 0.5116], ["N", 0.0, 0.0, 0.5116], ["N", 0.1667, 0.3333, 0.5116], ["N", 0.3333, 0.6667, 0.5116], ["N", 0.3333, 0.1667, 0.5116], ["N", 0.5, 0.5, 0.5116], ["N", 0.6667, 0.8333, 0.5116], ["N", 0.5, 0.0, 0.5116], ["N", 0.6667, 0.3333, 0.5116], ["N", 0.8333, 0.6667, 0.5116], ["N", 0.8333, 0.1667, 0.5116], ["Ga", 0.0, 0.5, 0.4712], ["Ga", 0.1667, 0.8333, 0.4712], ["Ga", 0.0, 0.0, 0.4712], ["Ga", 0.1667, 0.3333, 0.4712], ["Ga", 0.3333, 0.6667, 0.4712], ["Ga", 0.3333, 0.1667, 0.4712], ["Ga", 0.5, 0.5, 0.4712], ["Ga", 0.6667, 0.8333, 0.4712], ["Ga", 0.5, 0.0, 0.4712], ["Ga", 0.6667, 0.3333, 0.4712], ["Ga", 0.8333, 0.6667, 0.4712], ["Ga", 0.8333, 0.1667, 0.4712], ["N", 0.1667, 0.6667, 0.458], ["N", 0.3333, 1.0, 0.458], ["N", 0.1667, 0.1667, 0.458], ["N", 0.3333, 0.5, 0.458], ["N", 0.5, 0.8333, 0.458], ["N", 0.5, 0.3333, 0.458], ["N", 0.6667, 0.6667, 0.458], ["N", 0.8333, 1.0, 0.458], ["N", 0.6667, 0.1667, 0.458], ["N", 0.8333, 0.5, 0.458], ["N", 0.0, 0.8333, 0.458], ["N", 1.0, 0.3333, 0.458], ["Ga", 0.1667, 0.6667, 0.4177], ["Ga", 0.3333, 1.0, 0.4177], ["Ga", 0.1667, 0.1667, 0.4177], ["Ga", 0.3333, 0.5, 0.4177], ["Ga", 0.5, 0.8333, 0.4177], ["Ga", 0.5, 0.3333, 0.4177], ["Ga", 0.6667, 0.6667, 0.4177], ["Ga", 0.8333, 1.0, 0.4177], ["Ga", 0.6667, 0.1667, 0.4177], ["Ga", 0.8333, 0.5, 0.4177], ["Ga", 0.0, 0.8333, 0.4177], ["Ga", 1.0, 0.3333, 0.4177], ["N", 0.0, 0.5, 0.4045], ["N", 0.1667, 0.8333, 0.4045], ["N", 0.0, 0.0, 0.4045], ["N", 0.1667, 0.3333, 0.4045], ["N", 0.3333, 0.6667, 0.4045], ["N", 0.3333, 0.1667, 0.4045], ["N", 0.5, 0.5, 0.4045], ["N", 0.6667, 0.8333, 0.4045], ["N", 0.5, 0.0, 0.4045], ["N", 0.6667, 0.3333, 0.4045], ["N", 0.8333, 0.6667, 0.4045], ["N", 0.8333, 0.1667, 0.4045], ["Ga", 0.0, 0.5, 0.3642], ["Ga", 0.1667, 0.8333, 0.3642], ["Ga", 0.0, 0.0, 0.3642], ["Ga", 0.1667, 0.3333, 0.3642], ["Ga", 0.3333, 0.6667, 0.3642], ["Ga", 0.3333, 0.1667, 0.3642], ["Ga", 0.5, 0.5, 0.3642], ["Ga", 0.6667, 0.8333, 0.3642], ["Ga", 0.5, 0.0, 0.3642], ["Ga", 0.6667, 0.3333, 0.3642], ["Ga", 0.8333, 0.6667, 0.3642], ["Ga", 0.8333, 0.1667, 0.3642], ["N", 0.1667, 0.6667, 0.351], ["N", 0.3333, 1.0, 0.351], ["N", 0.1667, 0.1667, 0.351], ["N", 0.3333, 0.5, 0.351], ["N", 0.5, 0.8333, 0.351], ["N", 0.5, 0.3333, 0.351], ["N", 0.6667, 0.6667, 0.351], ["N", 0.8333, 1.0, 0.351], ["N", 0.6667, 0.1667, 0.351], ["N", 0.8333, 0.5, 0.351], ["N", 0.0, 0.8333, 0.351], ["N", 1.0, 0.3333, 0.351], ["H", 0.3333, 1.0, 0.33], ["H", 0.1667, 0.1667, 0.33], ["H", 0.3333, 0.5, 0.33], ["H", 0.5, 0.8333, 0.33], ["H", 0.6667, 0.6667, 0.33], ["H", 0.6667, 0.1667, 0.33], ["H", 0.8333, 0.5, 0.33], ["H", 0.0, 0.8333, 0.33], ["H", 1.0, 0.3333, 0.33], ["Ga", 0.9996, 0.5071, 0.0017], ["Ga", 0.1705, 0.8402, 0.9981], ["Ga", 0.9966, 0.004, 0.9983], ["Ga", 0.1697, 0.3362, 0.0021], ["Ga", 0.3232, 0.6627, 0.998], ["Ga", 0.3322, 0.1687, 1.0], ["Ga", 0.4984, 0.4993, 0.0019], ["Ga", 0.6602, 0.8277, 0.9995], ["Ga", 0.5038, 0.9993, 0.0016], ["Ga", 0.6692, 0.3311, 0.0016], ["Ga", 0.8293, 0.6635, 0.0006], ["Ga", 0.8318, 0.1688, 0.0007], ["N", 0.1663, 0.6748, 0.0136], ["N", 0.337, 0.0051, 0.0126], ["N", 0.1658, 0.1657, 0.0136], ["N", 0.3341, 0.5034, 0.0136], ["N", 0.493, 0.826, 0.0127], ["N", 0.4996, 0.3321, 0.0129], ["N", 0.6653, 0.6646, 0.014], ["N", 0.8277, 0.9972, 0.0126], ["N", 0.6676, 0.1658, 0.015], ["N", 0.831, 0.5015, 0.0149], ["N", 0.9985, 0.8354, 0.0107], ["N", 0.0024, 0.3387, 0.0132], ["Ga", 0.1675, 0.6685, 0.0533], ["Ga", 0.3338, 0.0006, 0.0532], ["Ga", 0.1664, 0.1659, 0.0536], ["Ga", 0.3336, 0.5015, 0.0537], ["Ga", 0.4987, 0.8313, 0.053], ["Ga", 0.4999, 0.3327, 0.0535], ["Ga", 0.6669, 0.6669, 0.0539], ["Ga", 0.8324, 0.9993, 0.0529], ["Ga", 0.6671, 0.1665, 0.0543], ["Ga", 0.8331, 0.5005, 0.0542], ["Ga", 0.0002, 0.8338, 0.0524], ["Ga", 0.0001, 0.3342, 0.0536], ["N", 0.0, 0.5, 0.0667], ["N", 0.1667, 0.8333, 0.0667], ["N", 0.0, 0.0, 0.0667], ["N", 0.1667, 0.3333, 0.0667], ["N", 0.3333, 0.6667, 0.0667], ["N", 0.3333, 0.1667, 0.0667], ["N", 0.5, 0.5, 0.0667], ["N", 0.6667, 0.8333, 0.0667], ["N", 0.5, 0.0, 0.0667], ["N", 0.6667, 0.3333, 0.0667], ["N", 0.8333, 0.6667, 0.0667], ["N", 0.8333, 0.1667, 0.0667], ["Ga", 0.0, 0.5, 0.1071], ["Ga", 0.1667, 0.8333, 0.1071], ["Ga", 0.0, 0.0, 0.1071], ["Ga", 0.1667, 0.3333, 0.1071], ["Ga", 0.3333, 0.6667, 0.1071], ["Ga", 0.3333, 0.1667, 0.1071], ["Ga", 0.5, 0.5, 0.1071], ["Ga", 0.6667, 0.8333, 0.1071], ["Ga", 0.5, 0.0, 0.1071], ["Ga", 0.6667, 0.3333, 0.1071], ["Ga", 0.8333, 0.6667, 0.1071], ["Ga", 0.8333, 0.1667, 0.1071], ["N", 0.1667, 0.6667, 0.1203], ["N", 0.3333, 1.0, 0.1203], ["N", 0.1667, 0.1667, 0.1203], ["N", 0.3333, 0.5, 0.1203], ["N", 0.5, 0.8333, 0.1203], ["N", 0.5, 0.3333, 0.1203], ["N", 0.6667, 0.6667, 0.1203], ["N", 0.8333, 1.0, 0.1203], ["N", 0.6667, 0.1667, 0.1203], ["N", 0.8333, 0.5, 0.1203], ["N", 0.0, 0.8333, 0.1203], ["N", 1.0, 0.3333, 0.1203], ["Ga", 0.1667, 0.6667, 0.1606], ["Ga", 0.3333, 1.0, 0.1606], ["Ga", 0.1667, 0.1667, 0.1606], ["Ga", 0.3333, 0.5, 0.1606], ["Ga", 0.5, 0.8333, 0.1606], ["Ga", 0.5, 0.3333, 0.1606], ["Ga", 0.6667, 0.6667, 0.1606], ["Ga", 0.8333, 1.0, 0.1606], ["Ga", 0.6667, 0.1667, 0.1606], ["Ga", 0.8333, 0.5, 0.1606], ["Ga", 0.0, 0.8333, 0.1606], ["Ga", 1.0, 0.3333, 0.1606], ["N", 0.0, 0.5, 0.1738], ["N", 0.1667, 0.8333, 0.1738], ["N", 0.0, 0.0, 0.1738], ["N", 0.1667, 0.3333, 0.1738], ["N", 0.3333, 0.6667, 0.1738], ["N", 0.3333, 0.1667, 0.1738], ["N", 0.5, 0.5, 0.1738], ["N", 0.6667, 0.8333, 0.1738], ["N", 0.5, 0.0, 0.1738], ["N", 0.6667, 0.3333, 0.1738], ["N", 0.8333, 0.6667, 0.1738], ["N", 0.8333, 0.1667, 0.1738], ["Ga", 0.0, 0.5, 0.2141], ["Ga", 0.1667, 0.8333, 0.2141], ["Ga", 0.0, 0.0, 0.2141], ["Ga", 0.1667, 0.3333, 0.2141], ["Ga", 0.3333, 0.6667, 0.2141], ["Ga", 0.3333, 0.1667, 0.2141], ["Ga", 0.5, 0.5, 0.2141], ["Ga", 0.6667, 0.8333, 0.2141], ["Ga", 0.5, 0.0, 0.2141], ["Ga", 0.6667, 0.3333, 0.2141], ["Ga", 0.8333, 0.6667, 0.2141], ["Ga", 0.8333, 0.1667, 0.2141], ["N", 0.1667, 0.6667, 0.2273], ["N", 0.3333, 1.0, 0.2273], ["N", 0.1667, 0.1667, 0.2273], ["N", 0.3333, 0.5, 0.2273], ["N", 0.5, 0.8333, 0.2273], ["N", 0.5, 0.3333, 0.2273], ["N", 0.6667, 0.6667, 0.2273], ["N", 0.8333, 1.0, 0.2273], ["N", 0.6667, 0.1667, 0.2273], ["N", 0.8333, 0.5, 0.2273], ["N", 0.0, 0.8333, 0.2273], ["N", 1.0, 0.3333, 0.2273], ["H", 0.3333, 1.0, 0.2483], ["H", 0.1667, 0.1667, 0.2483], ["H", 0.3333, 0.5, 0.2483], ["H", 0.5, 0.8333, 0.2483], ["H", 0.6667, 0.6667, 0.2483], ["H", 0.6667, 0.1667, 0.2483], ["H", 0.8333, 0.5, 0.2483], ["H", 0.0, 0.8333, 0.2483], ["H", 1.0, 0.3333, 0.2483], ["O", 0.0703, 0.3868, 0.9253], ["O", 0.2073, 0.8823, 0.9608], ["O", 0.5955, 0.3898, 0.6888], ["Ta", 0.5946, 0.0111, 0.7482], ["Ge", 0.8673, 0.2046, 0.8816], ["Ta", 0.0957, 0.0755, 0.8876], ["O", 0.0292, 0.9663, 0.6161], ["N", 0.7495, 0.7602, 0.7774], ["Ta", 0.3558, 0.5953, 0.8381], ["O", 0.4017, 0.7883, 0.6615], ["O", 0.1083, 0.8142, 0.756], ["O", 0.6052, 0.4916, 0.8721], ["Ge", 0.9337, 0.7795, 0.7679], ["Ge", 0.6647, 0.7603, 0.8076], ["N", 0.4402, 0.0885, 0.9201], ["O", 0.7735, 0.9951, 0.7307], ["O", 0.6986, 0.3326, 0.617], ["Ta", 0.0658, 0.8787, 0.6454], ["O", 0.3306, 0.4326, 0.8569], ["O", 0.9241, 0.5223, 0.9179], ["O", 0.5781, 0.3463, 0.7785], ["O", 0.8873, 0.3705, 0.8727], ["O", 0.674, 0.4272, 0.9202], ["N", 0.6514, 0.7031, 0.7001], ["Ge", 0.2737, 0.0211, 0.938], ["O", 0.0145, 0.8919, 0.798], ["O", 0.9819, 0.5516, 0.9656], ["Ge", 0.6348, 0.6398, 0.9461], ["Ge", 0.6571, 0.1604, 0.6303], ["Ge", 0.3049, 0.3112, 0.6286], ["O", 0.447, 0.4901, 0.6193], ["O", 0.1615, 0.3135, 0.6147], ["O", 0.8646, 0.2545, 0.7018], ["O", 0.4146, 0.4523, 0.9145], ["O", 0.1912, 0.33, 0.964], ["O", 0.8662, 0.1896, 0.9637], ["Ta", 0.7612, 0.7175, 0.8762], ["Ta", 0.449, 0.6544, 0.6458], ["Ge", 0.5298, 0.4974, 0.7011], ["N", 0.3542, 0.6888, 0.6141], ["O", 0.5978, 0.1076, 0.7171], ["O", 0.0062, 0.0465, 0.9614], ["Ta", 0.0064, 0.1949, 0.9414], ["O", 0.7456, 0.0864, 0.8575], ["Ge", 0.4244, 0.3926, 0.8805], ["O", 0.7068, 0.122, 0.7763], ["O", 0.1746, 0.4711, 0.8223], ["O", 0.7318, 0.7456, 0.8394], ["O", 0.7765, 0.6178, 0.9618], ["O", 0.0035, 0.4913, 0.6144], ["N", 0.5043, 0.0093, 0.6158], ["O", 0.4834, 0.6397, 0.8093], ["O", 0.35, 0.1947, 0.6149], ["Ta", 0.1499, 0.0633, 0.8124], ["O", 0.0324, 0.2311, 0.8633], ["O", 0.2589, 0.1012, 0.7759], ["O", 0.0549, 0.1489, 0.7068], ["Ta", 0.2311, 0.1789, 0.6969], ["O", 0.6407, 0.7808, 0.9628], ["O", 0.568, 0.1362, 0.8192], ["O", 0.5493, 0.0022, 0.9655], ["O", 0.3644, 0.3483, 0.7139], ["O", 0.9137, 0.8934, 0.8838], ["Ta", 0.7607, 0.4311, 0.8861], ["O", 0.933, 0.1095, 0.9055], ["Ge", 0.7024, 0.4753, 0.755], ["Ta", 0.593, 0.0587, 0.9294], ["Ta", 0.7176, 0.103, 0.8186], ["Ge", 0.7466, 0.8191, 0.6719], ["O", 0.4876, 0.4847, 0.9626], ["O", 0.6817, 0.6913, 0.9127], ["O", 0.6107, 0.5522, 0.7388], ["O", 0.8388, 0.4278, 0.6697], ["O", 0.8942, 0.811, 0.6638], ["O", 0.1083, 0.028, 0.8502], ["Ta", 0.3812, 0.7989, 0.8813], ["Ta", 0.7006, 0.7835, 0.7385], ["O", 0.5421, 0.9042, 0.9081], ["O", 0.1775, 0.2178, 0.9197], ["O", 0.2095, 0.8564, 0.6179], ["O", 0.2925, 0.7219, 0.8459], ["O", 0.8041, 0.9977, 0.6748], ["O", 0.861, 0.6234, 0.8732], ["Ge", 0.3265, 0.3368, 0.9418], ["O", 0.6419, 0.77, 0.6411], ["O", 0.7419, 0.3829, 0.7317], ["O", 0.7066, 0.3241, 0.9654], ["O", 0.8338, 0.6339, 0.6161], ["O", 0.6637, 0.9182, 0.8124], ["O", 0.4267, 0.5337, 0.6744], ["O", 0.896, 0.2623, 0.8158], ["O", 0.2525, 0.616, 0.9627], ["Ge", 0.8077, 0.4786, 0.9468], ["O", 0.2718, 0.2748, 0.663], ["O", 0.6256, 0.164, 0.665], ["O", 0.0418, 0.6933, 0.6541], ["O", 0.5481, 0.8187, 0.7497], ["O", 0.8015, 0.1508, 0.6176], ["Ge", 0.0571, 0.3003, 0.8292], ["O", 0.348, 0.1561, 0.8218], ["Ta", 0.1206, 0.5696, 0.9335], ["Ge", 0.2535, 0.9752, 0.7508], ["Ge", 0.8776, 0.107, 0.7034], ["O", 0.3904, 0.9688, 0.8684], ["O", 0.4781, 0.6988, 0.8697], ["Ge", 0.3656, 0.8465, 0.6293], ["O", 0.2684, 0.0598, 0.7199], ["O", 0.3284, 0.1838, 0.9593], ["O", 0.0979, 0.1967, 0.8077], ["O", 0.7599, 0.1947, 0.9119], ["O", 0.1807, 0.0128, 0.6695], ["O", 0.8597, 0.5934, 0.7707], ["O", 0.8947, 0.8348, 0.7356], ["Ge", 0.4347, 0.1306, 0.8822], ["Ta", 0.462, 0.1653, 0.7916], ["N", 0.3238, 0.2037, 0.8803], ["Ta", 0.8985, 0.5333, 0.6374], ["Ta", 0.7074, 0.2937, 0.6956], ["O", 0.147, 0.9726, 0.9117], ["N", 0.2351, 0.6943, 0.9059], ["O", 0.6072, 0.2554, 0.8738], ["N", 0.4248, 0.012, 0.7648]]}, "definitions": "The barrier for holes is the channel's valence edge less the insulator's, and that for electrons is the insulator's conduction edge less the channel's. By our own rule, the glass's valence edge passes over one filled level for every 20 anions, which in oxides usually puts it 0.2 to 0.7 eV under the highest, and with nitrogen can put it further. Its conduction edge passes over up to as many empty levels that are spread over fewer than ten atoms.", "run_times": ["r²SCAN and HSE06 on the channel's crystal (4 atoms): 11 s on 16 vCPUs (Intel Xeon).", "melt, quench and vibrations of the glass with PET-MAD, 6 runs (107 atoms): 2,530 to 3,588 s each on 4 vCPUs (AMD EPYC).", "r²SCAN relaxation of the glass in the DFT code, 6 runs (107 atoms): 284 to 947 s each on 16 vCPUs (AMD EPYC, Intel Xeon).", "levels of the glass in the DFT code, once with HSE06 and twice with dielectric-dependent PBE0, 6 runs (107 atoms): 314 to 461 s each on 16 vCPUs (AMD EPYC, Intel Xeon).", "melt and quench of the insulator on the channel with PET-MAD, 10 runs (290 atoms): 833 to 2,041 s each on 16 vCPUs (AMD EPYC, Intel Xeon).", "r²SCAN relaxation of the stack in the DFT code, 10 runs (380 atoms): 496 to 804 s each on 16 vCPUs (AMD EPYC, Intel Xeon)."]}